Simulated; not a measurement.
{"material": "LiNi2Si", "space_group": "Fm-3m (225)", "method": "Plane-wave PAW DFT in our DFT code, on a perfect, fully ordered crystal, which may really be disordered, or stable only at another pressure or temperature. The main method, r²SCAN, relaxed it at 0 K within its space group, and searched its primitive cell for a lower electronic or magnetic state. Its Fermi surface is in r²SCAN, PBEsol, LAK (the meta-GGA of Lebeda, Aschebrock and Kümmel) and HSE06, all from that structure and any moments, with no further search. Spin–orbit coupling is left out unless it's named. The interpolated bands were cut into sheets at a row of energies, for a thermal mean at 295 K, and Chambers's formula was summed over the electrons' semiclassical orbits on them, without magnetic breakdown. Except in any section on phonons, the scattering isn't calculated. Every state is assumed to have either the same mean free path λ or the same relaxation time, whose size then cancels from the weak-field Hall coefficient.", "definitions": "The Hall tensor R is that of E = (R B) × J, and is negative for electrons. Its mean is a third of its trace. The Hall density is 1/|eR|, from that mean, and counts the carriers only for a single round pocket. ρλ is the resistivity times an equal path, and its mean is that of the mean conductivity. The Hall mobility is the size of the mean R over the mean resistivity, so in an anisotropic metal it mixes directions. It's left out where the anisotropy is extreme, or puts it above the mobility for every choice of axes. The ballistic conductance is per area of the named plane. x lies along a, y in the plane of a and b, and z at right angles to both.", "tests": "Our tests, as shares of a Hall tensor's largest component (or of 0.5e-10 m³/C, if that is more), for assumed scattering: in the main method, finer meshes and sheets moved about 4,000 metals' tensors at 0 K by a median 0.3%, about one in 100 by over 10%, and the worst by 56%. Our own sum over the triangles stands in for the orbits where the usual sheets failed, where ρλ differs over tenfold between directions, or where the tensors at 0 and 295 K lie very far apart. In PBEsol, VASP with BoltzTraP2 repeated 131 cells of up to 8 atoms within a median 2.5% for equal paths and 5% for equal times, though a tenth were over about 20% off, and the worst 73%. The finer settings moved the mean transverse magnetoresistance at 100 T nm by a median 0.3% of itself and up to 20%, where it's over 0.001%. HSE06's k-mesh is twice as coarse as the others', and neither it nor the phonons' meshes were tested.", "lab_check": "Our Hall coefficients missed their lab check, which was fixed beforehand for equal paths. In 15 nonmagnetic compounds at room temperature, two of them silicides and none an aluminide, the main method's differed from the measured ones by a median 59%, with one sign wrong, and 5 of 14 elements' signs were wrong too. For equal times the compounds' differed by 57%, with no sign wrong. With the phonons' own scattering they differed by 39%, with no sign wrong, in the 14 that gave a value. Most of the measurements are of films or were read off figures, and three doubtful ones were left out. Other studies of three of our worst misses, which we looked for only afterwards, differ from those used by up to tenfold and lie nearer to ours, so these figures may overstate our errors up to twofold.", "series": ["Crystals in Fm-3m with 1 Li, 2 Ni and 1 X in the primitive cell: Hall coefficients"], "doubts": ["Some of these results are doubtful; see the notes after them."], "with_the_phonons'_scattering": {"method": "The linearised Boltzmann equation was solved at 295 K, at each functional's own 0 K lattice and without spin–orbit coupling, with harmonic phonons and their couplings from density-functional perturbation theory. It leaves out thermal expansion, anharmonicity, defects and all other scattering. The mean free path is ρλ over the resistivity, averaged over three axes.", "by_method": {"r²SCAN": {"Hall_coefficient_1e-10_m3_C": 0.772, "resistivity_uohm_cm": 6.27, "mean_free_path_nm": 10.1, "Hall_mobility_cm2_V_s": 12.0, "cell_lengths_A": [5.486, 5.486, 5.486]}, "PBEsol": {"Hall_coefficient_1e-10_m3_C": 0.708, "resistivity_uohm_cm": 5.92, "mean_free_path_nm": 10.6, "Hall_mobility_cm2_V_s": 12.0, "cell_lengths_A": [5.477, 5.477, 5.477]}, "RPBE": {"Hall_coefficient_1e-10_m3_C": 0.71, "resistivity_uohm_cm": 6.87, "mean_free_path_nm": 9.52, "Hall_mobility_cm2_V_s": 10.0, "cell_lengths_A": [5.597, 5.597, 5.597]}}, "the_resistivity's_lab_check": "This method missed its lab check. At room temperature the main method differed from the measured phonon-limited resistivities of 10 compounds by a factor of 1.6 on average (7 too low). Studies of one compound can differ by 70%. It differed from 16 less certain values, most of which include defects' resistance, by a factor of 1.9 on average (15 too low)."}, "Hall_coefficient_at_295_K_for_assumed_scattering_1e-10_m3_C": {"r²SCAN": {"equal_mean_free_paths": 0.114, "equal_relaxation_times": 0.429}, "PBEsol": {"equal_mean_free_paths": 0.109, "equal_relaxation_times": 0.4}, "LAK": {"equal_mean_free_paths": 0.116, "equal_relaxation_times": 0.502}, "HSE06": {"equal_mean_free_paths": 0.117, "equal_relaxation_times": 0.395}}, "its_mean_for_equal_paths": {"sign": "All 4 methods with a value have it positive, though they share that assumption.", "range_across_methods_1e-10_m3_C": 0.008, "as_percent_of_their_mean_size": 7.0}, "from_that_mean": {"r²SCAN": {"sign": "as of holes", "Hall_density_1e22_per_cm3": 54.9, "Hall_density_per_atom": 5.67, "Hall_mobility_for_each_nm_of_path_cm2_V_s": 0.18}, "PBEsol": {"sign": "as of holes", "Hall_density_1e22_per_cm3": 57.2, "Hall_density_per_atom": 5.91, "Hall_mobility_for_each_nm_of_path_cm2_V_s": 0.174}, "LAK": {"sign": "as of holes", "Hall_density_1e22_per_cm3": 53.7, "Hall_density_per_atom": 5.54, "Hall_mobility_for_each_nm_of_path_cm2_V_s": 0.182}, "HSE06": {"sign": "as of holes", "Hall_density_1e22_per_cm3": 53.5, "Hall_density_per_atom": 5.53, "Hall_mobility_for_each_nm_of_path_cm2_V_s": 0.184}}, "by_band_in_r²SCAN_for_equal_paths": {"about": "The bands near the Fermi level, upwards in energy, but for those with next to no part. Two that a screw axis sticks together on a face of the zone count as one.", "bands": [{"percent_of_the_conductivity": 18.3, "part_of_the_mean_Hall_coefficient_1e-10_m3_C": 0.305}, {"percent_of_the_conductivity": 50.7, "part_of_the_mean_Hall_coefficient_1e-10_m3_C": 0.156}, {"percent_of_the_conductivity": 31.0, "part_of_the_mean_Hall_coefficient_1e-10_m3_C": -0.347}]}, "magnetoresistance": {"about": "The rise of the resistivity in a field, in % and to no finer than 0.001, for equal paths. It depends only on the field times the path. A mean is over fields and currents along x, y and z. These values have no lab check.", "transverse_mean": {"r²SCAN": {"100 T nm": 0.81, "1000 T nm": 19.0}, "PBEsol": {"100 T nm": 0.84, "1000 T nm": 19.0}, "LAK": {"100 T nm": 0.74, "1000 T nm": 19.0}, "HSE06": {"100 T nm": 0.74, "1000 T nm": 19.0}}, "longitudinal_mean": {"r²SCAN": {"100 T nm": 0.13, "1000 T nm": 3.5}, "PBEsol": {"100 T nm": 0.12, "1000 T nm": 3.4}, "LAK": {"100 T nm": 0.13, "1000 T nm": 3.6}, "HSE06": {"100 T nm": 0.13, "1000 T nm": 3.8}}}, "Fermi_surface": {"r²SCAN": {"rho_lambda_1e-16_ohm_m2": 6.31, "mean_speed_1e5_m_s": 6.27, "ballistic_conductance_1e15_S_m2": {"(001)": 1.14, "(110)": 1.19, "(111)": 1.23}}, "PBEsol": {"rho_lambda_1e-16_ohm_m2": 6.28, "mean_speed_1e5_m_s": 6.16, "ballistic_conductance_1e15_S_m2": {"(001)": 1.16, "(110)": 1.19, "(111)": 1.23}}, "LAK": {"rho_lambda_1e-16_ohm_m2": 6.38, "mean_speed_1e5_m_s": 5.94, "ballistic_conductance_1e15_S_m2": {"(001)": 1.13, "(110)": 1.17, "(111)": 1.22}}, "HSE06": {"rho_lambda_1e-16_ohm_m2": 6.35, "mean_speed_1e5_m_s": 8.16, "ballistic_conductance_1e15_S_m2": {"(001)": 1.13, "(110)": 1.18, "(111)": 1.23}}}, "at_0_K": {"Hall_coefficient_1e-10_m3_C": {"r²SCAN": {"equal_mean_free_paths": 0.115, "equal_relaxation_times": 0.428}}, "largest_change_of_a_component_with_finer_meshes_and_sheets_in_r²SCAN": {"equal_mean_free_paths": {"1e-10_m3_C": 0.0, "percent_of_the_largest_component": 0.1}, "equal_relaxation_times": {"1e-10_m3_C": 0.0, "percent_of_the_largest_component": 0.0}}}, "second_code": {"method": "VASP 6.6.1's PBEsol bands on the same structure, interpolated by BoltzTraP2 and summed at 295 K by our own code. That interpolation converges slowly where bands cross, so its values on a coarser mesh are given too.", "Hall_coefficient_1e-10_m3_C_from_3570_distinct_k_points": {"equal_mean_free_paths": 0.111, "equal_relaxation_times": 0.46}, "Hall_coefficient_1e-10_m3_C_from_1638_distinct_k_points": {"equal_mean_free_paths": 0.111, "equal_relaxation_times": 0.452}, "largest_difference_from_dft's_PBEsol_as_percent_of_its_largest_component": {"equal_mean_free_paths": 1.5, "equal_relaxation_times": 15.0}}, "copper_calculated_likewise": {"Hall_coefficient_at_295_K_1e-10_m3_C": {"with_the_phonons'_scattering": {"r²SCAN": -0.399, "PBEsol": -0.389, "RPBE": -0.477}, "equal_mean_free_paths": {"r²SCAN": -0.357, "PBEsol": -0.358, "LAK": -0.35, "HSE06": -0.375}, "equal_relaxation_times": {"r²SCAN": -0.452, "PBEsol": -0.453, "LAK": -0.444, "HSE06": -0.472}}, "transverse_magnetoresistance_at_100_T_nm_percent": {"r²SCAN": 0.027, "PBEsol": 0.027, "LAK": 0.027, "HSE06": 0.028}}, "structure_in_r²SCAN": {"conventional_cell": {"lengths_A": [5.4864, 5.4864, 5.4864], "angles_deg": [90.0, 90.0, 90.0]}, "primitive_vectors_A": [[0.0, 2.7432, 2.7432], [2.7432, 0.0, 2.7432], [2.7432, 2.7432, 0.0]], "fractional_sites": [["Li", 0.0, 0.0, 0.0], ["Ni", 0.25, 0.25, 0.25], ["Ni", 0.75, 0.75, 0.75], ["Si", 0.5, 0.5, 0.5]]}, "notes_on_the_results": {"doubts": ["In HSE06 the program warned of a possible lower state, with a gap or unpaired spins, though true metals can get that warning too. None was searched for.", "In r²SCAN its bands' parts of the mean Hall coefficient for equal paths nearly cancel, so unequal scattering could change even its sign."]}, "run_times": ["r²SCAN relaxation of the crystal, with a search for lower electronic states, in our DFT code (4 atoms): 61 s on 32 vCPUs (AMD EPYC).", "r²SCAN Fermi sheets at 295 K, with their orbits in a magnetic field, in our DFT code (4 atoms): 306 s on 16 vCPUs (Intel Xeon).", "r²SCAN Fermi sheets at 0 K, with their orbits in a magnetic field, in our DFT code, 2 runs (4 atoms): 16 to 26 s each on 16 vCPUs (AMD EPYC).", "PBEsol Fermi sheets at 295 K, with their orbits in a magnetic field, in our DFT code (4 atoms): 196 s on 16 vCPUs (AMD EPYC 9755).", "LAK Fermi sheets at 295 K, with their orbits in a magnetic field, in our DFT code (4 atoms): 171 s on 16 vCPUs (Intel Xeon).", "HSE06 Fermi sheets at 295 K, with their orbits in a magnetic field, in our DFT code (4 atoms): 229 s on 16 vCPUs (Intel Xeon).", "r²SCAN phonons and their Hall coefficient, in our DFT code (4 atoms): 829 s on 32 vCPUs (AMD EPYC).", "PBEsol relaxation of the crystal, with a search for lower electronic states, in our DFT code (4 atoms): 30 s on 32 vCPUs (AMD EPYC).", "PBEsol phonons and their Hall coefficient, in our DFT code (4 atoms): 415 s on 32 vCPUs (Intel Xeon).", "RPBE relaxation of the crystal, with a search for lower electronic states, in our DFT code (4 atoms): 20 s on 32 vCPUs (Intel Xeon).", "RPBE phonons and their Hall coefficient, in our DFT code (4 atoms): 555 s on 32 vCPUs (AMD EPYC)."]}